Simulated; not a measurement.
{"formula": "Ca3SiO5", "space_group": "R3m", "property": "point defect", "of": {"defect": "F on O's site", "site": ["O", "3a", 0, 0, 0.945]}, "method": {"name": "HSE06 supercell at one k-point, with the atoms held where r²SCAN left them after a search in PBEsol, and corrected for its size", "program": "VASP 6.6.1, with our DFT code for the band gap and the permittivities, and pydefect 0.10.1 for the correction", "known_error": "Twenty donors' levels were 0.13 eV from measured ones on average, but the eight deeper than 0.1 eV were 0.3 off and the worst 1.2."}, "notes": ["Charges from +1 to −1 were calculated, in a supercell of 108 atoms whose images lie 11.7 Å apart. There, at one mean-value k-point, away from Γ, VASP relaxed ten defect structures with PBEsol, and then, with r²SCAN, the best at each charge that the defect held. A relaxation stops, often at its first step in the second functional, once it is predicted to gain under 4 meV more in the first or 8 meV in the second, and that gain is counted. One that runs out of steps may have up to 50 meV left. The size correction (after Kumagai and Oba) uses a static permittivity of 8.9 to 10.8 by axis. Of three sites it is on the one that is lowest at a charge of +1, by 0.09 and 1.66 eV in PBEsol. Its other charges were started only there, and on another site its levels may differ. Of the nine sites that O has, only three were calculated.", "Only the nearest neighbours are listed, so longer bonds may be left out.", "The remaining notes are on the crystal's structure and ground state.", "The gap in r²SCAN is typically 20 to 30% too narrow, by our tests."], "caution": "Some of these results are doubtful; see the notes after them.", "values": {"host_band_gap_eV": 4.82, "stable_charges": [1, 0], "further_charges_may_be_stable": true, "transition_levels": [{"charges": "+1/0", "above_valence_band_eV": null, "below_conduction_band_eV": null}]}, "structure": {"cell": {"a": 7.118, "c": 25.142}, "sites": [["Ca", "9b", 0.1505, 0.8495, 0], ["Ca", "9b", 0.1663, 0.8337, 0.7769], ["Ca", "9b", 0.1828, 0.8172, 0.5547], ["Si", "3a", 0, 0, 0.2239], ["Si", "3a", 0, 0, 0.4379], ["Si", "3a", 0, 0, 0.6587], ["O", "3a", 0, 0, 0.059], ["O", "3a", 0, 0, 0.1595], ["O", "3a", 0, 0, 0.3721], ["O", "3a", 0, 0, 0.5928], ["O", "3a", 0, 0, 0.8294], ["O", "3a", 0, 0, 0.945], ["O", "9b", 0.1239, 0.8761, 0.6815], ["O", "9b", 0.125, 0.875, 0.4599], ["O", "9b", 0.208, 0.792, 0.9109]], "relaxed_in": "r²SCAN", "starting_structure": "a calculated one from the Materials Project"}, "ground_state": {"method": "r²SCAN", "program": "our DFT code", "energy_above_hull_meV_per_atom": 52, "magnetic_order": "none"}, "notes_on_the_results": {"notes": ["The perfect crystal gains by a distortion that a defect or a carrier set off in another calculation, so it is probably unstable at 0 K, and these numbers are for the undistorted form.", "VASP then ran HSE06 on two of the defect's structures and on the perfect cell, with the atoms held. Those are the states that were stable in r²SCAN or might become so, and the hybrid hasn't tested any other charge. The valence-band top is the perfect cell's highest level, moved by r²SCAN's step from its k-point to the true top, and the gap of 4.8 eV is HSE06's by our DFT code.", "As the Fermi level rises through the gap, the defect's charge goes from +1 to 0. (+1/0) isn't settled: at a charge of 0, the search for a trapped electron found only one that has at most a quarter of its orbital on any one atom, and whose depth this method can't give. Such a carrier can still be a small polaron that one atom shares with its neighbours. By r²SCAN or r²SCAN+rVV10, with the self-interaction taken out, most that we examined had over two thirds of their orbital on seven atoms. It isn't known whether the defect can turn negative.", "Counting from the valence-band top, the study from r²SCAN's energies, in the same gap, has (+1/0) not settled.", "At a charge of +1, it has 6 Ca at 2.40 to 2.45 Å and 5 O at 2.65 to 2.85 Å, where O had 6 Ca at 2.31 to 2.34 Å and 5 O at 2.70 to 2.91 Å.", "In HSE06 some of the charge is in a band at a charge of 0, so that state is left out.", "At a charge of −1 the extra electrons spread widely from each of the search's usual starting structures that settled in PBEsol, whose conduction band lies too low. So four distorted starting structures were relaxed again at a k-point where that band lies 0.40 eV higher. None gave a settled structure with those electrons localised in the gap. A DX centre isn't ruled out.", "These further numbers aren't settled. A state at a charge of 0 isn't counted, since some of the charge is in a band. If it is counted, then by HSE06's own states, at +1 and 0, (+1/0) lies 0.13 eV inside the conduction band. The energy of an electron in a wide orbital depends on the cell. At its one k-point, the perfect crystal's lowest empty level lies 0.42 eV above the conduction-band bottom, and the electron gains up to 0.09 eV by exchange with itself.", "HSE06 often makes so wide a gap too narrow, by a few tenths of an eV or, in the widest, by over 2 eV, so levels may lie further from one edge or both than is given, and one just inside the true gap may be missed.", "The remaining notes are on the crystal's structure and ground state.", "Another structure of this formula, one from the Materials Project in space group P-1, lies 36 meV per atom below the crystal."]}, "run_times": {"this_property": ["Our DFT code, r²SCAN single point (27 atoms, 25 k-points): 12 s on 4 vCPUs (AMD EPYC).", "Our DFT code, HSE06 single point (27 atoms, 16 k-points): 40 s on 16 vCPUs (AMD EPYC).", "Our DFT code, r²SCAN single point with band energies (27 atoms, 4×4×4 k-mesh, bands at 4 k-points): 22 s on 4 vCPUs (AMD EPYC).", "Our DFT code, r²SCAN DFPT Γ-point phonons, permittivity and Born charges with their ground state (27 atoms, 25 k-points, further k-points of its own for the field's response): 68 s on 16 vCPUs (AMD EPYC).", "pydefect, finite-size charge corrections, 13 runs: 2 to 4 s each on 4 vCPUs, summing to 34 s.", "Its runs, timed or not, include those on the perfect crystal, and the semilocal search for the defect's structures."]}}